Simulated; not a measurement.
{"formula": "Bi12SiO20", "space_group": "I23", "property": "surface energy and band edges", "of": {"face": "(1 1 0)", "termination": "Bi, with 3 O at 0.86 Å beneath it as cut"}, "method": {"name": "r²SCAN on a slab, with HSE06 for the band edges that are marked so", "program": "dft", "known_error": "In our tests on ten faces, ionisation energies were on average 0.4 eV off in HSE06 and 0.8 in r²SCAN, and up to 1.1 and 1.7 too low (MgO), and seven faces' affinities 0.3 and 0.4 eV off on average, and up to 0.9 and 1.2; the surface energy is untested."}, "notes": ["The band edges are the crystal's own, and leave out the face's states in the gap.", "The cut isn't flat, but goes round some atoms.", "The cut breaks 11.0 Bi–O (2.22 to 2.66 Å) bonds per nm², for the two new faces together.", "The slab is bare and stoichiometric. A learned potential (PET-OMat) chose its cut and starting positions, from which r²SCAN relaxed it, with its middle held. A reconstruction may have been missed.", "The remaining notes are on the crystal's structure and ground state.", "With spin–orbit coupling a gap in r²SCAN is usually too narrow, so it needn't be nearer the real one than the gap without."], "caution": "The crystal's structure or ground state is in some doubt; see the notes after the results.", "structure": {"cell": {"a": 10.147}, "sites": [["Bi", "24f", 0.0162, 0.1759, 0.3178], ["Si", "2a", 0, 0, 0], ["O", "8c", 0.1972, 0.1972, 0.1972], ["O", "8c", 0.4061, 0.4061, 0.4061], ["O", "24f", 0.0136, 0.3667, 0.7503]], "relaxed_in": "r²SCAN", "starting_structure": "a measured one from the Crystallography Open Database", "slab": {"atoms": 99, "thickness_A": 21.5, "surface_cell": {"a": 8.79, "b": 8.79, "gamma": 109.5}}}, "values": {"surface_energy_J_per_m2": 0.57, "ionisation_energy_eV": 5.65, "electron_affinity_eV": 2.74, "ionisation_energy_hse06_eV": 6.13, "electron_affinity_hse06_eV": 2.52, "gap_at_face_eV": 2.81, "filled_surface_states_above_valence_top_eV": 0.11, "tensile_surface_stress_averaged_over_directions_N_per_m": 0.1, "outer_atoms_move_out_from_slab_middle_A": {"Bi": -0.3}}, "ground_state": {"method": "r²SCAN", "program": "dft", "energy_above_hull_meV_per_atom": 0, "magnetic_order": "none"}, "notes_on_the_results": {"notes": ["Relaxing forms new Bi–O bonds of 2.30 Å in place of severed ones.", "The values leave out spin–orbit coupling, which takes the crystal's gap from 2.91 to 2.56 eV, and can move both band edges.", "The remaining notes are on the crystal's structure and ground state.", "The ground state's band edges weren't searched for again with spin–orbit coupling, so its gap with that may be too wide.", "Without spin–orbit coupling, a wide gap in r²SCAN of an oxide of Bi is typically within about 10% of the measured edge of absorption."]}, "run_times": {"this_property": ["The learned potential PET-OMat, first guess at the structure, which DFT may not use (33 atoms): 13 s on 4 vCPUs (AMD EPYC).", "The learned potential PET-OMat, screening and relaxations of candidate slabs, 6 runs: from 13 s (at most 128 atoms) to 10 min (at most 200 atoms, 5 faces) on 16 vCPUs, summing to 29 min.", "r²SCAN relaxation in a fixed cell, 6 runs (cell with vacuum): from 31 s (66 atoms, 4 k-points, 6 steps) to 2.9 min (198 atoms, 2 k-points, 6 steps) on 16 vCPUs (AMD EPYC), summing to 11 min.", "r²SCAN single point, 15 runs: from 19 s (66 atoms, 4 k-points, cell with vacuum) to 16 min (165 atoms, 28 k-points, cell with vacuum) on 16 vCPUs (AMD EPYC), summing to 50 min.", "r²SCAN single point, 4 runs (33 atoms): from 45 s (32 k-points) to 86 s (36 k-points) on 4 vCPUs (AMD EPYC), summing to 4.4 min.", "r²SCAN single point with band energies, 3 runs (cell with vacuum): from 1.9 min (99 atoms, 9 k-points, bands at 13 k-points) to 9.3 min (198 atoms, 4 k-points, bands at 10 k-points) on 16 vCPUs (AMD EPYC), summing to 14 min.", "r²SCAN single point with band energies (33 atoms, 3×3×3 k-mesh, bands at 1 k-point): 13 s on 4 vCPUs (AMD EPYC).", "HSE06 single point with band energies (33 atoms, 3×3×3 k-mesh, bands at 2 k-points): 98 s on 16 vCPUs (AMD EPYC).", "HSE06 single point (66 atoms, 4 k-points, cell with vacuum): 28 min on 16 vCPUs (AMD EPYC).", "HSE06 single point, 2 runs (cell with vacuum): 69 min (132 atoms, 2 k-points) and 76 min (99 atoms, 4 k-points) on 32 vCPUs.", "Together these used 113 vCPU-hours.", "These runs were for 5 cuts of its faces together."]}}